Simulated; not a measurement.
{"formula": "TeSO5", "space_group": "P-1", "property": "surface energy and band edges", "of": {"face": "(0 1 0)", "termination": "2 O, with O at 0.34 Å and SO2 at 1.19 Å beneath it as cut"}, "method": {"name": "r²SCAN+rVV10 on a slab", "program": "dft"}, "notes": ["The cut isn't flat, but goes round some atoms.", "The cut breaks 2.2 Te–O (1.89 Å) bonds per nm², for the two new faces together.", "The slab is bare and stoichiometric. A learned potential (PET-OMat) chose its cut and starting positions, from which r²SCAN+rVV10 relaxed it.", "The values leave out spin–orbit coupling.", "The remaining notes are on the crystal's structure and ground state.", "The gap in r²SCAN+rVV10 is typically 20 to 30% too narrow, by our tests.", "With spin–orbit coupling a gap in r²SCAN+rVV10 is usually too narrow, so it needn't be nearer the real one than the gap without."], "caution": "Some of these results are doubtful; see the notes after them.", "values": {"surface_energy_J_per_m2": null, "ionisation_energy_eV": null, "electron_affinity_eV": null}, "structure": {"cell": {"a": 8.175, "b": 8.328, "c": 11.792, "alpha": 82.3, "beta": 71.02, "gamma": 81.26}, "sites": [["Te", "2i", 0.0516, 0.2233, 0.2242], ["Te", "2i", 0.0714, 0.8195, 0.1577], ["Te", "2i", 0.4039, 0.2533, 0.3458], ["Te", "2i", 0.4321, 0.6904, 0.2626], ["S", "2i", 0.1869, 0.3448, 0.601], ["S", "2i", 0.2234, 0.8304, 0.5237], ["S", "2i", 0.2468, 0.388, 0.9565], ["S", "2i", 0.3087, 0.8962, 0.8799], ["O", "2i", 0.0293, 0.8614, 0.5887], ["O", "2i", 0.0819, 0.4856, 0.6545], ["O", "2i", 0.1108, 0.1892, 0.6717], ["O", "2i", 0.1246, 0.9221, 0.8781], ["O", "2i", 0.1403, -0.0041, 0.2154], ["O", "2i", 0.1725, 0.3394, 0.4757], ["O", "2i", 0.1711, 0.5264, 0.0252], ["O", "2i", 0.1991, 0.2313, 0.0376], ["O", "2i", 0.2009, 0.3832, 0.8478], ["O", "2i", 0.2284, 0.6719, 0.2203], ["O", "2i", 0.2583, 0.2749, 0.2438], ["O", "2i", 0.2417, 0.7012, 0.4413], ["O", "2i", 0.2905, 0.9751, 0.4521], ["O", "2i", 0.304, 0.878, 0.0087], ["O", "2i", 0.3024, 0.769, 0.6184], ["O", "2i", 0.3727, 0.3243, 0.5869], ["O", "2i", 0.3914, 0.7377, 0.8286], ["O", "2i", 0.4085, 0.0259, 0.8118], ["O", "2i", 0.446, 0.3749, 0.917], ["O", "2i", 0.4547, 0.4713, 0.3196]], "relaxed_in": "r²SCAN+rVV10", "starting_structure": "a calculated one from the Materials Project", "slab": {"atoms": 112, "thickness_A": 16.4, "surface_cell": {"a": 8.18, "b": 11.79, "gamma": 109.0}}}, "ground_state": {"method": "r²SCAN+rVV10", "program": "dft", "energy_above_hull_meV_per_atom": 0, "magnetic_order": "none"}, "notes_on_the_results": {"notes": ["More than 3.5 Å below the face, neighbouring atoms move 0.5 Å against each other as the slab relaxes, so it may no longer be a piece of this crystal. So its figures are unreliable, and none is given as a value.", "The remaining notes are on the crystal's structure and ground state.", "The ground state's band edges weren't searched for again with spin–orbit coupling, so its gap with that may be too wide."], "on_the_method": {"known_error": "None applies, since it gives no value."}}, "run_times": {"this_property": ["The learned potential PET-OMat, first guess at the structure, which DFT may not use (56 atoms): 19 s on 4 vCPUs (AMD EPYC).", "The learned potential PET-OMat, screening and relaxations of candidate slabs, 4 runs: from 3.8 min (at most 128 atoms, 1 face) to 24 min (at most 128 atoms, 12 faces) on 16 vCPUs (AMD EPYC), summing to 43 min.", "r²SCAN+rVV10 relaxation in a fixed cell, 6 runs (4 k-points, cell with vacuum): from 39 s (56 atoms, 8 steps) to 2.8 min (168 atoms, 11 steps) on 16 vCPUs (AMD EPYC), summing to 11 min.", "r²SCAN+rVV10 single point, 11 runs: from 12 s (56 atoms, 18 k-points) to 62 s (168 atoms, 6 k-points, cell with vacuum) on 16 vCPUs (AMD EPYC), summing to 5.1 min.", "r²SCAN+rVV10 single point with band energies, 4 runs: from 9 s (56 atoms, 12 k-points, bands at 1 k-point) to 1.9 min (168 atoms, 6 k-points, bands at 17 k-points, cell with vacuum) on 16 vCPUs (AMD EPYC), summing to 3.7 min.", "HSE06 single point with band energies (56 atoms, 12 k-points, bands at 4 k-points): 44 s on 32 vCPUs (AMD EPYC).", "HSE06 single point (112 atoms, 4 k-points, cell with vacuum): 6.1 h on 32 vCPUs (AMD EPYC).", "HSE06 single point (56 atoms, 4 k-points, cell with vacuum): 18 min on 16 vCPUs (AMD EPYC).", "Together these used 217 vCPU-hours.", "These runs were for 4 cuts of its faces together."]}}